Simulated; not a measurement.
{"formula": "Ra2LaAmO6", "space_group": "I4/m", "property": "relaxed structure and formation energy", "method": {"name": "r²SCAN", "program": "dft", "known_error": "On compounds of Pa to Cm in our tests, with or without rVV10, it missed over 50 measured formation enthalpies by 0.07 to 0.08 eV per atom and 147 volumes by 2.2% on average."}, "notes": ["DFT took every step of the relaxation. No distortion of lower symmetry was looked for, except any that an order of spins or orbitals brings, so the crystal may be unstable against one.", "The values with spin–orbit coupling rest on a further run, with no atom moved and the spins started along c. All the others leave it out. With Pa to Cm we haven't tested the coupling's effect on the formation energy against measurement, and it can differ much between functionals and between programs.", "The hull is built from a list of measured and predicted phases of these elements, in the same method. Most of those were relaxed by a learned potential and then loosely by DFT, which in a few left the potential's cell as it was.", "In our tests the cohesive energies of Th to Cm missed by up to 1 eV per atom.", "The density takes Am's mass number as 243.", "A label such as O1 counts that element's sites, in the structure's order.", "Nearly all the compounds of Am and Ra from which the hull is built are copies of like elements' compounds, so a missing competing phase is likelier than usual.", "A partly filled 5f shell has several states in r²SCAN, and a calculation can end in one that is up to 0.1 eV per atom above the lowest, with another gap and another ranking of the magnetic orders. In our tests against measurement, r²SCAN bound trivalent americium too weakly, by about 0.8 eV for each Am atom, and tetravalent by 0.4. So it can make americium divalent where it really isn't.", "The moments on americium are the spins alone, without the orbital moment, which opposes the spin and is usually as large or larger. The real moments on americium, and their order, may be quite different, or they may vanish.", "Radium and americium have no stable isotopes, so this crystal is radioactive.", "Its gap is called direct or indirect in the zone of the magnetic cell, which is twice as large as the crystal's primitive cell and folds its bands. r²SCAN puts the filled 5f levels of americium too high and the empty ones too low, so the real gap may be much wider than r²SCAN's, as it was by 1.5 to 2 eV in our tests of three dioxides.", "With spin–orbit coupling a gap in r²SCAN is usually too narrow, so it needn't be nearer the real one than the gap without.", "r²SCAN can choose the wrong magnetic order, or give one to a crystal that really has none."], "values": {"formation_energy_eV_per_atom": -3.072, "energy_above_hull_meV_per_atom": 0, "cohesive_energy_eV_per_atom": 5.69, "band_gap_eV": 1.7, "gap_is_direct": true, "least_direct_gap_eV": 1.7, "density_g_per_cm3": 8.63, "volume_Å3_per_atom": 17.89, "magnetic_order": "antiferromagnetic", "kind_of_order_is_decided_in_this_method": true, "net_moment_μB_per_formula_unit": 0.0, "formation_energy_with_spin_orbit_eV_per_atom": -3.13, "band_gap_with_spin_orbit_eV": 1.4, "dimensions_of_bonding": 3, "is_polar": false, "nearest_neighbours_Å": {"Am–O": 2.14, "La–O": 2.38, "Ra–O": 2.9}, "neighbours": {"Ra": "12 O (4 at 2.90, 4 at 3.15 and 4 at 3.48 Å) [distorted RaO₁₂ cuboctahedron]", "La": "6 O (2 at 2.38 and 4 at 2.39 Å) [LaO₆ octahedron]", "Am": "6 O at 2.14 Å [AmO₆ octahedron]", "O1": "1 Am at 2.14 Å, 1 La at 2.38 Å and 4 Ra at 3.15 Å", "O2": "1 Am at 2.14 Å, 1 La at 2.39 Å and 4 Ra (2 at 2.90 and 2 at 3.48 Å)"}, "shortest_distances_of_other_pairs_Å": {"Ra–La": 3.87, "Ra–Am": 3.87}, "lowest_mixture_of_other_formulas": [{"formula": "Ra3AmO6", "space_group": "P2_1/c", "share_of_atoms": 0.5, "formation_energy_eV_per_atom": -2.661, "structure_is_by_analogy": true}, {"formula": "RaAmO3", "space_group": "R-3c", "share_of_atoms": 0.25, "formation_energy_eV_per_atom": -3.024, "structure_is_by_analogy": true}, {"formula": "La2O3", "space_group": "P-3m1", "share_of_atoms": 0.25, "formation_energy_eV_per_atom": -3.683, "structure_is_from": "the Materials Project"}], "energy_above_that_mixture_meV_per_atom": -65}, "structure": {"cell": {"a": 6.293, "c": 9.035}, "sites": [["Ra", "4d", 0, 0.5, 0.25], ["La", "2a", 0, 0, 0], ["Am", "2b", 0, 0, 0.5], ["O", "4e", 0, 0, 0.2631], ["O", "8h", 0.2176, 0.3108, 0]], "relaxed_in": "r²SCAN", "before_relaxation": {"source": "a guess, made by putting other elements into another crystal's structure, with its cell estimated from like compounds, by learned potentials and a fit to DFT's volumes", "left_out_as_compressed": true, "compared_with": "the relaxed cell, which is over 3% larger"}}, "notes_on_the_results": {"notes": ["Through its 12 O, Ra shares faces with 6 Ra, 4 La and 4 Am, and corners with 12 Ra. Through its 6 O, La shares faces with 8 Ra, and corners with 6 Am. Through its 6 O, Am shares faces with 8 Ra, and corners with 6 La.", "The formation energy is relative to bcc Ra, double hcp La, distorted double hcp Am (antiferromagnetic in r²SCAN, unlike the real metal) and O₂ molecules.", "Another structure of this formula, one built by analogy with a form of Ba₂LaPuO₆, in space group Fm-3m, lies 13 meV per atom above the crystal.", "The relaxed crystal is itself among the listed phases, one built by analogy with a form of Ba₂LaUO₆."]}, "run_times": {"relaxation_and_ground_state": ["r²SCAN single point, 5 runs (spin-polarised): from 31 s (10 atoms, 4×4×4 k-mesh) to 99 s (20 atoms, 32 k-points, light settings) on 4 vCPUs (Intel Xeon), summing to 5.2 min.", "r²SCAN single point, 2 runs (20 atoms, spin-polarised): 20 s (32 k-points, light settings) and 74 s (108 k-points) on 16 vCPUs (Intel Xeon).", "r²SCAN relaxation (10 atoms, 4×4×4 k-mesh, spin-polarised, 7 steps): 2.3 min on 4 vCPUs (Intel Xeon).", "r²SCAN single point with band energies, 3 runs (20 atoms, spin-polarised): from 27 s (24 k-points, bands at 12 k-points) to 2.1 min (108 k-points, bands at 134 k-points) on 16 vCPUs (Intel Xeon), summing to 3.8 min.", "r²SCAN+SOC single point with band energies, 2 runs (20 atoms, 24 k-points): 4.3 min (bands at 12 k-points) and 56 min (with a search for the band edges over many further k-points) on 16 vCPUs (Intel Xeon).", "Together these used 18 vCPU-hours."]}}